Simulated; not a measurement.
{"material": "amorphous Hf₇₆Al₂₄ oxide", "family": "amorphous high-κ oxides", "design": {"base": "Hf", "second": "Al", "second_percent": 24, "third": null, "third_percent": 0, "fourth": null, "fourth_percent": 0, "nitrogen": 0}, "nominal_atomic_percent": {"Al": 8.33, "Hf": 26.39, "O": 65.28}, "method": "One cell of this glass, which learned potentials quenched from the melt and DFT then relaxed. One cell's values scatter about the glass's. Springs kept the hot anions from pairing. So fast a quench leaves more disorder than a real glass has, and the composition may really crystallise or unmix. VASP then calculated the cells in r²SCAN+rVV10 at one k-point, without spin. A cell counts as relaxed if no force is over 0.15 eV/Å. A learned potential proposes how the ions follow a strain or a field, and directions in which it slides are pinned. That can leave one cell's modulus a fifth too high. The moduli are Voigt's averages, an upper bound. Neighbours are counted within 1.32 times the cation's usual distance to its three nearest anions, and their means are over the cations. The mean bond length averages each kind of bond's median. The formation energy is from the elements' crystals and molecules, whose runs had their own cutoff and k-meshes, with no correction. The electrons' responses are plain r²SCAN's. The spectrum is of independent electrons on a finer mesh, with the empty bands raised by HSE06's shift. Tauc's line is fitted where α is 30,000 to 200,000 per cm, and no gap is given where it ends well below the cells' lowest transitions. The index is at 633 nm, from ε∞ in a finite field, with that spectrum's dispersion.", "check_against_measurements": {"summary": "Against measurements on dense films and bulk glasses of oxides and oxynitrides, this method's mean error, and its root-mean-square error in a change, were: density 1% low and 5% (45 cases); Young's modulus 18% low and 21% (29 cases); index 1% high and 3% (34 cases); dielectric constant κ 3% low and 37% (76 cases); Tauc gap 13% low and 23% (31 cases, and 1 with no value). Over amorphous materials of all sorts, they were 1% high and 2% for 50 bond lengths, and 1% high and 13% for 53 coordination numbers. No formation energy or thermal conductivity was compared.", "properties": {"density": {"bar": "met", "least_change_taken_as_resolved": "12%"}, "Young's modulus": {"bar": "missed, with an error in a change of 21% (23% among films), against a bar of 11% and 64% for predicting no change", "least_change_taken_as_resolved": "26%"}, "refractive index": {"bar": "missed, with an error in a change of 4.1% among films, against a bar of 3.5% and 19% for predicting no change", "least_change_taken_as_resolved": "7%"}, "dielectric constant κ": {"bar": "missed, with an error in a change of 37% (45% among films), against a bar of 15% and 90% for predicting no change", "least_change_taken_as_resolved": "57%"}, "Tauc gap": {"bar": "missed, with an error in a change of 23%, against a bar of 9% and 39% for predicting no change", "least_change_taken_as_resolved": "26%"}, "mean bond length": {"bar": "missed, with an error in a change of 2.7% among films, against a bar of 2% and 22% for predicting no change", "least_change_taken_as_resolved": "4%"}, "mean coordination number": {"bar": "missed, with an error in a change of 13% (15% among films), against a bar of 10% and 69% for predicting no change", "least_change_taken_as_resolved": "17%"}}}, "atoms_in_the_cell": {"Al": 8, "Hf": 26, "O": 64}, "density_g_per_cm3": 8.221, "youngs_modulus_gpa": 124.513, "mean_coordination": 6.029, "mean_bond_length_angstrom": 2.048, "formation_energy_ev_per_atom": -3.608, "bulk_modulus_gpa": 107.509, "shear_modulus_gpa": 47.634, "failures": [], "structure_from_the_learned_potential": {"cubic_cell_side_angstrom": 10.637, "positions_angstrom": {"Al": [[6.008, 4.627, 10.302], [7.52, 8.665, 4.123], [7.7, 4.204, 7.895], [1.854, 5.535, 6.652], [1.751, 7.923, 5.48], [6.613, 6.083, 3.89], [2.765, 0.999, 8.61], [9.828, 0.317, 9.357]], "Hf": [[3.273, 3.361, 10.532], [9.709, 5.166, 5.266], [6.427, 1.74, 0.262], [4.586, 4.831, 7.378], [0.383, 2.898, 8.399], [1.376, 6.463, 9.82], [9.489, 7.06, 1.972], [4.031, 6.722, 1.441], [6.094, 0.941, 3.357], [6.687, 10.351, 8.439], [1.23, 4.762, 2.192], [9.099, 0.498, 6.139], [1.131, 1.054, 0.548], [9.323, 2.268, 3.206], [3.882, 9.928, 0.551], [0.839, 10.102, 3.5], [3.731, 5.063, 4.238], [7.173, 7.346, 10.083], [8.803, 10.239, 1.389], [6.673, 7.653, 6.69], [3.387, 10.317, 5.509], [3.885, 8.212, 8.407], [6.729, 3.415, 5.265], [9.304, 4.121, 10.616], [9.808, 8.132, 7.064], [1.592, 2.606, 5.454]], "O": [[10.054, 8.932, 2.582], [5.455, 9.278, 7.197], [5.723, 6.217, 0.372], [2.07, 0.92, 4.427], [9.596, 10.099, 7.834], [10.397, 10.083, 0.109], [9.979, 0.624, 4.343], [5.326, 2.721, 3.987], [0.507, 6.665, 6.112], [2.952, 1.143, 6.823], [2.799, 8.73, 6.75], [7.074, 5.544, 8.884], [0.041, 1.774, 6.698], [1.707, 2.95, 1.204], [7.752, 1.763, 4.541], [3.117, 1.273, 10.508], [7.368, 3.471, 10.391], [0.128, 7.505, 8.7], [7.777, 4.682, 4.021], [0.559, 6.467, 1.051], [0.652, 4.242, 6.7], [5.273, 0.546, 1.496], [8.419, 3.989, 6.302], [7.941, 7.161, 3.267], [5.124, 3.28, 0.738], [3.354, 10.002, 9.09], [2.852, 6.427, 5.427], [4.587, 4.417, 9.275], [2.117, 10.269, 1.656], [5.177, 5.762, 2.915], [7.983, 0.268, 10.086], [3.047, 7.708, 10.294], [7.45, 9.98, 3.029], [2.441, 2.904, 8.708], [2.668, 6.121, 2.857], [10.429, 0.952, 2.106], [0.506, 4.613, 9.729], [2.216, 3.781, 3.799], [5.607, 8.762, 9.831], [9.926, 3.752, 1.846], [6.168, 7.676, 4.773], [10.415, 5.862, 3.446], [8.519, 6.649, 6.303], [10.443, 3.323, 4.486], [4.386, 8.558, 1.863], [7.79, 1.545, 1.856], [10.043, 2.057, 10.166], [2.399, 8.983, 4.2], [6.137, 3.53, 7.281], [9.16, 3.692, 8.601], [0.269, 9.08, 5.561], [7.786, 8.298, 8.332], [8.222, 8.408, 0.773], [8.148, 9.203, 5.719], [7.48, 0.997, 7.168], [5.097, 10.527, 4.627], [2.74, 5.206, 0.552], [2.649, 6.091, 8.131], [8.557, 5.946, 0.467], [5.553, 5.191, 5.39], [5.535, 1.052, 9.284], [1.002, 0.846, 8.992], [3.134, 4.056, 6.178], [5.135, 6.756, 7.585]]}}, "structure_relaxed_by_dft": {"cubic_cell_side_angstrom": 10.59, "positions_angstrom": {"Al": [[5.999, 4.641, 10.22], [7.402, 8.671, 4.116], [7.66, 4.094, 8.015], [1.829, 5.508, 6.622], [1.725, 7.865, 5.448], [6.595, 6.048, 3.924], [2.786, 1.022, 8.573], [9.791, 0.337, 9.283]], "Hf": [[3.293, 3.353, 10.51], [9.632, 5.092, 5.279], [6.436, 1.718, 0.158], [4.521, 4.791, 7.367], [0.412, 2.946, 8.364], [1.369, 6.433, 9.819], [9.424, 7.019, 1.996], [4.028, 6.7, 1.487], [6.057, 1.01, 3.299], [6.675, 10.284, 8.318], [1.23, 4.726, 2.181], [9.079, 0.484, 6.08], [1.157, 1.022, 0.549], [9.283, 2.265, 3.182], [3.927, 9.881, 0.511], [0.86, 10.043, 3.47], [3.741, 4.975, 4.222], [7.117, 7.329, 10.039], [8.77, 10.192, 1.368], [6.597, 7.523, 6.674], [3.416, 10.228, 5.493], [3.817, 8.167, 8.375], [6.697, 3.364, 5.335], [9.278, 4.101, 10.565], [9.732, 8.072, 7.037], [1.604, 2.557, 5.417]], "O": [[10.015, 8.894, 2.557], [5.374, 9.23, 7.136], [5.699, 6.201, 0.392], [2.103, 0.876, 4.402], [9.549, 10.048, 7.789], [10.358, 10.053, 0.079], [9.966, 0.638, 4.306], [5.258, 2.771, 3.999], [0.481, 6.626, 6.099], [2.962, 1.126, 6.785], [2.736, 8.675, 6.728], [6.997, 5.605, 8.784], [0.041, 1.759, 6.688], [1.729, 2.902, 1.219], [7.701, 1.753, 4.492], [3.151, 1.285, 10.459], [7.335, 3.424, 9.925], [0.071, 7.416, 8.691], [7.76, 4.645, 4.077], [0.549, 6.466, 1.085], [0.672, 4.199, 6.646], [5.283, 0.577, 1.434], [8.364, 3.883, 6.362], [7.872, 7.16, 3.284], [5.218, 3.295, 0.71], [3.28, 9.955, 9.055], [2.841, 6.363, 5.422], [4.538, 4.461, 9.273], [2.128, 10.21, 1.633], [5.181, 5.708, 2.926], [7.926, 0.242, 10.009], [3.032, 7.666, 10.28], [7.421, 9.981, 2.999], [2.474, 2.935, 8.657], [2.665, 6.076, 2.894], [10.376, 0.954, 2.067], [0.613, 4.53, 9.89], [2.21, 3.716, 3.765], [5.559, 8.741, 9.783], [9.903, 3.729, 1.846], [6.082, 7.655, 4.769], [10.346, 5.815, 3.459], [8.451, 6.603, 6.255], [10.394, 3.288, 4.478], [4.423, 8.545, 1.866], [7.76, 1.616, 1.784], [9.869, 2.08, 9.997], [2.404, 8.91, 4.178], [6.065, 3.489, 7.313], [9.319, 4.09, 8.531], [0.243, 9.036, 5.525], [7.716, 8.281, 8.266], [8.206, 8.36, 0.758], [8.078, 9.176, 5.705], [7.466, 1.059, 7.117], [5.109, 10.5, 4.565], [2.762, 5.187, 0.611], [2.586, 6.033, 8.125], [8.441, 5.864, 0.511], [5.569, 5.195, 5.434], [5.472, 0.987, 9.195], [1.019, 0.905, 8.982], [3.126, 3.985, 6.131], [5.026, 6.723, 7.573]]}}, "run_times": ["melt and quench on the learned potential PET-MAD-S 1.6 (with VASP's single points, to correct its pressure), 5 runs (98 atoms): 4,718 to 8,728 s each on 4 vCPUs (AMD EPYC, Intel Xeon).", "r²SCAN+rVV10 relaxation in VASP, 6 runs (98 atoms): 224 to 883 s each on 16 vCPUs (AMD EPYC, Intel Xeon).", "r²SCAN response to a field in VASP, 4 runs (98 atoms): 670 to 1,563 s each on 16 vCPUs (AMD EPYC, Intel Xeon).", "r²SCAN+rVV10 force constants in VASP, 4 runs (98 atoms): 545 to 788 s each on 16 vCPUs (AMD EPYC, Intel Xeon).", "r²SCAN+rVV10 elastic constants in VASP, 6 runs (98 atoms): 684 to 1,573 s each on 16 vCPUs (AMD EPYC, Intel Xeon).", "HSE06 levels in VASP, 4 runs (98 atoms): 147 to 276 s each on 16 vCPUs (AMD EPYC).", "r²SCAN optical spectrum in VASP, 4 runs (98 atoms): 454 to 995 s each on 16 vCPUs (AMD EPYC).", "melt and quench on the learned potential PET-MAD-S 1.6 (98 atoms): 4,711 s on 4 vCPUs (AMD EPYC)."]}